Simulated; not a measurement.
{"formula": "CaYZnGa", "space_group": "F-43m", "property": "relaxed structure and formation energy", "method": {"name": "r²SCAN", "program": "dft", "known_error": "On alloys and other crystals with few anions or none in our tests, it missed measured formation enthalpies by 0.05 eV per atom and volumes by 1.5% on average. Its competing phases and elements may have used any of our builds. Put on one zero, their energies agreed within 0.13 meV per atom in nine of ten, but about one magnetic run in fifty ended in another state."}, "notes": ["A learned potential took the relaxation's first steps, and DFT finished it. No distortion of lower symmetry was looked for, except any that an order of spins or orbitals brings, so the crystal may be unstable against one.", "The hull is built from a list of measured and predicted phases of these elements, in the same method. Most of those were relaxed by a learned potential and then loosely by DFT, which in a few left the potential's cell as it was.", "In our tests the cohesive energies of 22 transition metals missed by 0.4 eV per atom on average, and a compound carries its elements' errors in proportion.", "The states at the Fermi level are averaged over about 0.1 eV.", "Our list of phases has no other structure of this formula, so none was compared."], "structure": {"cell": {"a": 7.191}, "sites": [["Ca", "4a", 0, 0, 0], ["Y", "4b", 0.5, 0.5, 0.5], ["Zn", "4c", 0.25, 0.25, 0.25], ["Ga", "4d", 0.75, 0.75, 0.75]], "relaxed_in": "r²SCAN", "before_relaxation": {"source": "a calculated one from the Alexandria database", "space_group": "F-43m", "cell": {"a": 7.234}, "sites": [["Ca", "4a", 0, 0, 0], ["Y", "4b", 0.5, 0.5, 0.5], ["Zn", "4c", 0.25, 0.25, 0.25], ["Ga", "4d", 0.75, 0.75, 0.75]]}}, "values": {"formation_energy_eV_per_atom": -0.466, "energy_above_hull_meV_per_atom": 53, "cohesive_energy_eV_per_atom": 3.09, "band_gap_eV": 0.0, "states_at_fermi_level_per_eV_per_atom": 0.38, "unenhanced_sommerfeld_coefficient_mJ_per_K2_per_mol_of_atoms": 0.9, "density_g_per_cm3": 4.72, "volume_Å3_per_atom": 23.24, "magnetic_order": "none", "dimensions_of_bonding": 3, "is_polar": false, "nearest_neighbours_Å": {"Ca–Ga": 3.11, "Y–Zn": 3.11}, "neighbours": {"Ca": "4 Ga at 3.11 Å, 4 Zn at 3.11 Å and 6 Y at 3.60 Å", "Y": "4 Zn at 3.11 Å, 4 Ga at 3.11 Å and 6 Ca at 3.60 Å", "Zn": "4 Y at 3.11 Å and 4 Ca at 3.11 Å", "Ga": "4 Ca at 3.11 Å and 4 Y at 3.11 Å"}, "shortest_distances_of_other_pairs_Å": {"Zn–Ga": 3.6}, "lowest_mixture_of_other_formulas": [{"formula": "Ca28Ga11", "space_group": "Imm2", "share_of_atoms": 0.348, "formation_energy_eV_per_atom": -0.362, "structure_is_from": "the Materials Project"}, {"formula": "YZn2", "space_group": "Imma", "share_of_atoms": 0.295, "formation_energy_eV_per_atom": -0.453, "structure_is_by_analogy": true}, {"formula": "YGa", "space_group": "Cmcm", "share_of_atoms": 0.196, "formation_energy_eV_per_atom": -0.764, "structure_is_from": "the Materials Project"}, {"formula": "YZnGa", "space_group": "P6_3mc", "share_of_atoms": 0.161, "formation_energy_eV_per_atom": -0.677, "structure_is_by_analogy": true}], "energy_above_that_mixture_meV_per_atom": 53}, "notes_on_the_results": {"notes": ["The formation energy is relative to fcc Ca, hcp Y (ferromagnetic in r²SCAN, unlike the real metal; the moments lower that metal by about 40 meV per Y atom), hcp Zn and α-Ga.", "No lower state came from starting with parallel or opposed spins."]}, "run_times": {"relaxation_and_ground_state": ["The learned potential PET-MAD, first guess at the structure, which DFT may not use (4 atoms): 14 s on 4 vCPUs (AMD EPYC).", "r²SCAN single point, 9 runs: from 5 s (4 atoms, 7×7×7 k-mesh, light settings) to 17 s (8 atoms, 256 k-points, spin-polarised, light settings) on 4 vCPUs (AMD EPYC), summing to 74 s.", "r²SCAN relaxation, 2 runs (4 atoms, 4 steps): 9 s (432 k-points) and 20 s (13×13×13 k-mesh) on 4 vCPUs (AMD EPYC).", "r²SCAN single point with band energies (4 atoms, 8×8×8 k-mesh, bands at 96 k-points): 9 s on 4 vCPUs (AMD EPYC).", "Together these used 8.4 vCPU-minutes."]}}